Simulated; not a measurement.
{"formula": "TlInSe2", "space_group": "I4/mcm", "property": "the elastic constants, and the bulk, shear and Young's moduli", "method": {"name": "small strains, starting from the crystal as relaxed in rVV10", "program": "VASP 6.6.1", "run_in": "rVV10", "as_run": ["VASP strained the relaxed crystal, in rVV10."], "in_general": "The cell is strained slightly along each independent direction, its atoms are relaxed, and the elastic constants are read from the stresses, in the ground state's own method and magnetic order. The moduli are Hill's means for a dense polycrystal at 0 K. They say how a perfect crystal gives at first, and nothing of when it yields or breaks. Our DFT code, VASP or ABINIT gives the forces and stresses, and our own scripts fit the constants to them. Outside our DFT code they also relax the atoms, and they correct VASP's stress for its cutoff."}, "notes": ["VASP strained the relaxed crystal, in rVV10."], "values": {"bulk_modulus_in_GPa": 29, "shear_modulus_in_GPa": 13, "Young's_modulus_in_GPa": 35}, "structure": {"cell": {"a": 8.195, "c": 6.995}, "sites": [["Tl", "4a", 0, 0, 0.25], ["In", "4b", 0, 0.5, 0.25], ["Se", "8h", 0.1749, 0.6749, 0]], "relaxed_in": "rVV10", "starting_structure": "a measured one from the Crystallography Open Database"}, "notes_on_the_results": {"notes": ["Elastic constants in GPa (atoms relaxed under strains of about 1%, x along a and y in the plane of a and b): C₁₁ = 44.1, C₁₂ = 19.2, C₁₃ = 17.6, C₃₃ = 72.4, C₄₄ = 11.6, C₆₆ = 11.1.", "A polycrystal, by Hill's mean: bulk modulus 29.4 GPa, shear modulus 13.4 GPa, Young's modulus 35.0 GPa, Poisson's ratio 0.30."]}, "run_times": {"this_calculation": ["The learned potential PET-OMat, finite-difference Hessian to precondition DFT's relaxation, 5 runs (8 atoms): 10 to 12 s each on 4 vCPUs (AMD EPYC), summing to 52 s.", "VASP, rVV10 relaxation in a fixed cell for the elastic constants, 5 runs (8 atoms, 6×6×6 k-mesh): from 75 s (1 step) to 11 min (4 steps) on 16 vCPUs, summing to 27 min.", "Together these used 7.2 vCPU-hours."]}}